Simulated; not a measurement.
{"subject": "A step of wet etching: the Si–Ge bond of Si(GeH₃)(OH)₂–GeH₃, attacked in water by H₂O₂ with HF, as an oxidant, with 3 further water molecules", "context": "The cluster is a free molecule that stands for one site of SiGe, with no lattice to hold it. The etchant is met in mixtures of HF and H₂O₂. Clusters and etchants are crossed systematically, so this needn't be a workable etch, and one step's rate isn't a film's etch rate.", "cluster_smiles": "O[Si:1](O)([GeH3])[GeH3:2]", "etchant_smiles": "[OH:3][OH:4].F", "numbered_atoms": "1 is the centre, 2 leaves it, and 3 or an atom like it attacks, and parts from 4. Protons on N, O, S and halogens are free to move, so the names are of the starting forms.", "total_charge": 0, "method": {"search": "A learned potential (OrbMol-v2), with a correction for the solvent that we fitted to DFT, searched at random for the complexes, intermediates and saddles, with protons passing directly or by way of the other molecules. It kept only paths on which the named etchant breaks the named bond, though a water may bind the centre too, and which leave the cluster's other bonds whole. So an attack by another of the molecules, on another bond or on a capping group may be faster. Most of that search ran on a quicker network that we taught to copy the potential, which then refined the lowest. All structures are closed shells, so no path by way of radicals, or of the solid's own electrons and holes, was searched.", "structures_and_vibrations": "B3LYP-D4 in PySCF, in a C-PCM continuum of water with SMD's radii (but at least 2 Å for metals), then converged the lowest candidates, followed each saddle downhill to both its ends by relaxations in short steps, and gave the vibrations, by differences of its forces. Its basis is def2-SVP on H to F, and def2-TZVP on heavier atoms without the main groups' f functions, with diffuse functions on N, chalcogens and halogens. Every structure, vibration and energy here is from DFT or beyond. ", "energies": "Final energies are single points by PySCF, in the def2-TZVPD basis with density fitting, in SMD's continuum of water at 25 °C, with SMD18's radii for Br and I and at least 2 Å for each metal. Elements past Kr have def2's scalar-relativistic core potentials, and there is no other relativity, no spin–orbit coupling and no counterpoise correction. The second continuum is C-PCM, with 1.2 times the van der Waals radii (1.32 Å for H, and at least 2.4 Å for metals) and no surface tensions. The values in a vacuum are on the same structures. There most ions with two or more negative charges don't bind their last electrons, which only the basis holds in. CCSD(T) is a composite estimate of its basis limit in a vacuum, with ωB97M-V's solvation energy added: Hartree–Fock in quadruple zeta, MP2's correlation extrapolated from triple and quadruple zeta (both by PySCF), and Psi4's DLPNO-CCSD(T) less its local MP2 in triple zeta, with its normal cut-offs, but for a tight one on pairs and looser ones on triples. The bases are jun-cc-pV(n+d)Z for H, B to F and Al to Cl, cc-pwCVnZ for the d block, and aug-cc-pwCVnZ less its highest diffuse shell for the heavier p block, with core potentials from Cu on. The d block's outer cores and the heavier p block's d shells are correlated, and other cores are frozen. On 14 small reactions of ours, the local approximation was 0.014 eV (0.6% of their mean size) from canonical CCSD(T) on average, and at most 0.04 eV (3%), and bound every complex a little too weakly.", "charges_and_bond_orders": "Charges, Wiberg's bond orders (both in intrinsic atomic orbitals) and frontier levels are ωB97M-V's in SMD. Atoms are numbered by their lines in that point's own structure, and angles are in degrees.", "free_energies": "A free energy adds to each method's energy the zero-point and thermal terms of a rigid rotor and harmonic oscillator, with Grimme's free-rotor entropy for soft modes, at 1 mol/L. Each state is the lowest arrangement that was found for it, with no symmetry number or entropy of conformers, so values are for one bond. Changes of conformer and of hydrogen bonds, the moves of protons away from an intermediate's centre or within the reactants' and products' complexes, and a metal's uptake of water are all taken to be fast.", "barriers_and_rates": "The barrier is the largest rise in free energy along the path, from the separate reactants, their complex, or any intermediate that is reached before that rise's top. B3LYP-D4, with estimated thermal terms, judges which minima off the path are so reached. But where such a minimum seemed deep enough to raise the barrier, and its way in lay within about 30 kJ/mol of that top, ωB97M-V at 25 °C settles it for all methods. Every method's barrier is along the path that is lowest by ωB97M-V, which needn't be its own lowest. Rates are Eyring's, with no tunnelling or recrossing. The continuum is that of pure water at 25 °C at every temperature, which is a rough stand-in for a hot or concentrated bath, and its own entropy is counted in the energy. Bringing molecules together costs a gas's entropy here, so a barrier from the separate reactants probably grows too fast with temperature, by roughly 15 kJ/mol in 100 K, and these rates give no reliable activation energy."}, "known_errors": "These calculations missed their check against measurements, in every method. On 31 measured rates of molecules in water, ωB97M-V's barriers are 13 kJ/mol (17%) off on average, which is over a hundredfold in rate. It orders 49 of 53 clearly different pairs of molecules' rates rightly, but its differences are about as far off as the measured ones are large. Against 19 etch rates of Si, Ge and their compounds, each taken as one site's barrier, it's 27 kJ/mol (30%) off, and orders only 16 of 21 clear pairs rightly, so it doesn't predict selectivities. Its 22 activation energies are 30 kJ/mol (51%) too low on average. No molecule tested an oxidation, fluoride's attack on Si, or any bond of Si or Ge but Si–O, and nothing tested HfO₂, ZrO₂, a low-k film or any III–V compound but AlN. For bonds of Ge, ωB97M-V rightly makes SiGe slower than Si in TMAH, but with a barrier 40 kJ/mol (46%) too high. That of Ge in H₂O₂ is 57 (83%) too high, which wrongly makes it slower than Si there, though it really etches far faster. In our oxidations by peroxides, ωB97M-V is on average 14 kJ/mol (about 12% of the barrier) above CCSD(T) at 100 highest saddles whose O–O is over 1.7 Å, by up to 49, but on average level with it at 292 shorter ones. So a barrier with a long O–O is probably too high, and its choice between two mechanisms with unlike O–O lengths is unreliable. The products' complex is the lowest oxidised form that was found, which may lie further steps beyond the last saddle. In our own tests, three new searches in place of the one, with an earlier and less thorough way of following them up, moved 102 barriers by 4 kJ/mol (6%) on average, 13 of them by over 10, and by at most 26. Converging and vibrating the structures again in a triple-zeta basis on every atom moved 21 smaller cases' barriers by 1.2 kJ/mol (1.4%) on average, and by at most 4. The forces leave out the grid's response. Adding it, on a finer grid, moved 34 structures' free energies by 0.3 kJ/mol on average (0.4% of a typical barrier), and by at most 3.", "separate_reactants": {"about": "The zero of every level is the cluster alone at 1 mol/L, and the etchant together with its waters at 1 mol/L, each in the continuum. That leaves out the coming together of HF and H₂O₂ from a dilute bath, whose free energy is +10 kJ/mol by ωB97M-V at 1 mol/L, from three waters round each.", "cluster": {"centre": "Si2", "centre's_charge": 1.14, "centre's_neighbours": [{"atoms": "Si2–Ge5", "group": "GeH₃, which leaves", "length_ang": 2.399, "bond_order": 0.91, "charge": 0.15}, {"atoms": "Si2–O1", "group": "OH", "length_ang": 1.664, "bond_order": 0.75, "charge": -0.91, "hydrogen_bonds_accepted": 0, "angle_from_the_leaving_atom": 110}, {"atoms": "Si2–O3", "group": "OH", "length_ang": 1.664, "bond_order": 0.75, "charge": -0.91, "hydrogen_bonds_accepted": 0, "angle_from_the_leaving_atom": 110}, {"atoms": "Si2–Ge4", "group": "GeH₃", "length_ang": 2.386, "bond_order": 0.94, "charge": 0.19, "angle_from_the_leaving_atom": 115}], "highest_filled_eV": -9.09, "lowest_empty_eV": 0.843}, "etchant_with_its_waters": {"molecules": "H₂O₂ + HF + 3 H₂O", "highest_filled_eV": -10.851}}, "mechanism": "oxidation in several steps", "lowest_path_found": [{"point": "the reactants' complex", "molecules": "Ge₂SiH₈O₂ + H₂O₂ + HF + 3 H₂O", "free_energy_at_25_C_kJ_per_mol": {"ωB97M-V": 13.2, "PBE0-D3(BJ)": 5.9, "r²SCAN-D4": 5.4, "LC-ωPBE-D3(BJ)": 11.1, "ωB97M-V in C-PCM": 15.7}, "energy_without_thermal_terms_by_ωB97M-V_kJ_per_mol": -47.4, "centre": "Si2", "centre's_charge": 1.1, "centre's_neighbours": [{"atoms": "Si2–Ge5", "group": "GeH₃, which leaves", "length_ang": 2.386, "bond_order": 0.95, "charge": 0.2}, {"atoms": "Si2–O1", "group": "OH", "length_ang": 1.667, "bond_order": 0.74, "charge": -0.88, "hydrogen_bonds_accepted": 1, "angle_from_the_leaving_atom": 106}, {"atoms": "Si2–O3", "group": "OH", "length_ang": 1.664, "bond_order": 0.75, "charge": -0.88, "hydrogen_bonds_accepted": 1, "angle_from_the_leaving_atom": 105}, {"atoms": "Si2–Ge4", "group": "GeH₃", "length_ang": 2.399, "bond_order": 0.92, "charge": 0.17, "angle_from_the_leaving_atom": 117}]}, {"point": "saddle 1", "what": "Between the two ends of its descents, Si2–O6 forms, H20 moves from O6 to F8, H23 moves from O9 to O3 and H26 moves from F8 to O9.", "unstable_mode_per_cm": "120i", "that_mode_mostly_changes": ["Si2–O6", "F8–H20", "O6–H20", "F8–H26"], "free_energy_at_25_C_kJ_per_mol": {"ωB97M-V": 79.9, "PBE0-D3(BJ)": 77.9, "r²SCAN-D4": 68.0, "LC-ωPBE-D3(BJ)": 77.8, "ωB97M-V in C-PCM": 82.2}, "energy_without_thermal_terms_by_ωB97M-V_kJ_per_mol": 23.7, "centre": "Si2", "centre's_charge": 1.09, "centre's_neighbours": [{"atoms": "Si2–Ge5", "group": "GeH₃, which leaves", "length_ang": 2.394, "bond_order": 0.93, "charge": 0.2}, {"atoms": "Si2–O1", "group": "OH", "length_ang": 1.722, "bond_order": 0.64, "charge": -0.89, "hydrogen_bonds_accepted": 1, "angle_from_the_leaving_atom": 94}, {"atoms": "Si2–O3", "group": "OH₂", "length_ang": 1.738, "bond_order": 0.59, "charge": -0.73, "hydrogen_bonds_accepted": 0, "angle_from_the_leaving_atom": 116}, {"atoms": "Si2–Ge4", "group": "GeH₃", "length_ang": 2.399, "bond_order": 0.92, "charge": 0.19, "angle_from_the_leaving_atom": 126}, {"atoms": "Si2–O6", "group": "OH(O)", "length_ang": 2.148, "bond_order": 0.28, "charge": -0.42, "hydrogen_bonds_accepted": 0, "angle_from_the_leaving_atom": 86}], "other_changing_bonds": [{"atoms": "O3–H23", "length_ang": 1.059, "bond_order": 0.58}, {"atoms": "O6–H20", "length_ang": 1.114, "bond_order": 0.52}, {"atoms": "F8–H20", "length_ang": 1.258, "bond_order": 0.31}, {"atoms": "F8–H26", "length_ang": 1.575, "bond_order": 0.14}, {"atoms": "O9–H23", "length_ang": 1.437, "bond_order": 0.24}]}, {"point": "intermediate 1", "what": "an adduct", "molecules": "Ge₂SiH₁₀O₄ + HF + 3 H₂O", "free_energy_at_25_C_kJ_per_mol": {"ωB97M-V": 50.3, "PBE0-D3(BJ)": 56.0, "r²SCAN-D4": 47.5, "LC-ωPBE-D3(BJ)": 56.2, "ωB97M-V in C-PCM": 47.8}, "energy_without_thermal_terms_by_ωB97M-V_kJ_per_mol": -5.6, "centre": "Si2", "centre's_charge": 1.11, "centre's_neighbours": [{"atoms": "Si2–Ge5", "group": "GeH₃, which leaves", "length_ang": 2.401, "bond_order": 0.91, "charge": 0.16}, {"atoms": "Si2–O1", "group": "OH", "length_ang": 1.701, "bond_order": 0.67, "charge": -0.83, "hydrogen_bonds_accepted": 1, "angle_from_the_leaving_atom": 116}, {"atoms": "Si2–O3", "group": "OH₂", "length_ang": 2.048, "bond_order": 0.33, "charge": -0.73, "hydrogen_bonds_accepted": 0, "angle_from_the_leaving_atom": 88}, {"atoms": "Si2–Ge4", "group": "GeH₃", "length_ang": 2.404, "bond_order": 0.9, "charge": 0.18, "angle_from_the_leaving_atom": 123}, {"atoms": "Si2–O7", "group": "O(O)", "length_ang": 1.77, "bond_order": 0.57, "charge": -0.56, "hydrogen_bonds_accepted": 0, "angle_from_the_leaving_atom": 97}]}, {"point": "saddle 2", "what": "Between the two ends of its descents, Ge5–O6 forms, Si2–Ge5 breaks, O6–O7 breaks and H13 moves from O3 to O7.", "unstable_mode_per_cm": "462i", "that_mode_mostly_changes": ["O6–O7", "Ge5–O6"], "free_energy_at_25_C_kJ_per_mol": {"ωB97M-V": 92.1, "PBE0-D3(BJ)": 74.8, "r²SCAN-D4": 44.5, "LC-ωPBE-D3(BJ)": 111.0, "ωB97M-V in C-PCM": 85.7}, "energy_without_thermal_terms_by_ωB97M-V_kJ_per_mol": 40.4, "centre": "Si2", "centre's_charge": 1.26, "centre's_neighbours": [{"atoms": "Si2–Ge5", "group": "GeH₃, which leaves", "length_ang": 2.527, "bond_order": 0.64, "charge": 0.14}, {"atoms": "Si2–O1", "group": "OH", "length_ang": 1.685, "bond_order": 0.66, "charge": -0.84, "hydrogen_bonds_accepted": 1, "angle_from_the_leaving_atom": 97}, {"atoms": "Si2–O3", "group": "OH₂", "length_ang": 1.853, "bond_order": 0.43, "charge": -0.73, "hydrogen_bonds_accepted": 0, "angle_from_the_leaving_atom": 160}, {"atoms": "Si2–Ge4", "group": "GeH₃", "length_ang": 2.407, "bond_order": 0.87, "charge": 0.15, "angle_from_the_leaving_atom": 97}, {"atoms": "Si2–O6", "group": "O(O)", "length_ang": 1.693, "bond_order": 0.71, "charge": -0.58, "hydrogen_bonds_accepted": 0, "angle_from_the_leaving_atom": 73}], "other_changing_bonds": [{"atoms": "Ge5–O6", "length_ang": 2.59, "bond_order": 0.16}, {"atoms": "O6–O7", "length_ang": 1.642, "bond_order": 0.8}]}, {"point": "the products' complex", "molecules": "Ge₂SiH₈O₃ + HF + 4 H₂O", "free_energy_at_25_C_kJ_per_mol": {"ωB97M-V": -461.2, "PBE0-D3(BJ)": -447.2, "r²SCAN-D4": -460.1, "LC-ωPBE-D3(BJ)": -457.0, "ωB97M-V in C-PCM": -460.2}, "energy_without_thermal_terms_by_ωB97M-V_kJ_per_mol": -521.0, "centre": "Si2", "centre's_charge": 1.55, "centre's_neighbours": [{"atoms": "Si2–Ge5", "group": "GeH₃(O), which leaves", "length_ang": 3.194, "bond_order": 0, "charge": 0.83}, {"atoms": "Si2–O1", "group": "OH", "length_ang": 1.639, "bond_order": 0.78, "charge": -0.93, "hydrogen_bonds_accepted": 0}, {"atoms": "Si2–O3", "group": "O(Ge)", "length_ang": 1.645, "bond_order": 0.74, "charge": -0.96, "hydrogen_bonds_accepted": 1}, {"atoms": "Si2–Ge4", "group": "GeH₃", "length_ang": 2.382, "bond_order": 0.89, "charge": 0.14}, {"atoms": "Si2–O6", "group": "OH", "length_ang": 1.648, "bond_order": 0.73, "charge": -0.9, "hydrogen_bonds_accepted": 1}]}], "barrier": {"at_25_C_kJ_per_mol": {"ωB97M-V": 92.1, "PBE0-D3(BJ)": 77.9, "r²SCAN-D4": 68.0, "LC-ωPBE-D3(BJ)": 111.0, "ωB97M-V in C-PCM": 85.7}, "range_over_the_methods_kJ_per_mol": 43.0, "that_range_as_percent_of_ωB97M-V's_barrier": 47, "by_ωB97M-V_it_runs": "from the separate reactants to saddle 2", "its_parts_by_ωB97M-V_kJ_per_mol": {"energy_in_a_vacuum": 44.2, "the_continuum": -3.8, "zero_point_energy": -1.4, "thermal_enthalpy": 0.9, "minus_T_times_entropy": 52.2}, "the_same_rise_by_the_structures'_B3LYP-D4_kJ_per_mol": 69.1}, "rates": [{"celsius": 25, "barrier_by_ωB97M-V_kJ_per_mol": 92.1, "log10_of_the_rate_per_second_with_1_mol_per_L_of_etchant_with_its_parts_together": {"ωB97M-V": -3.3, "PBE0-D3(BJ)": -0.9, "r²SCAN-D4": 0.9, "LC-ωPBE-D3(BJ)": -6.7, "ωB97M-V in C-PCM": -2.2}}, {"celsius": 80, "barrier_by_ωB97M-V_kJ_per_mol": 102.4, "log10_of_the_rate_per_second_with_1_mol_per_L_of_etchant_with_its_parts_together": {"ωB97M-V": -2.3, "PBE0-D3(BJ)": -0.3, "r²SCAN-D4": 1.1, "LC-ωPBE-D3(BJ)": -5.1, "ωB97M-V in C-PCM": -1.3}}], "another_path": {"mechanism": "oxidation in several steps", "points": ["the reactants' complex", {"point": "saddle 3", "what": "Between the two ends of its descents, Si2–O6 forms and H20 moves from O6 to F8.", "unstable_mode_per_cm": "174i", "that_mode_mostly_changes": ["F8–H20", "O6–H20", "Si2–O6"], "free_energy_at_25_C_kJ_per_mol": {"ωB97M-V": 74.9, "PBE0-D3(BJ)": 72.6, "r²SCAN-D4": 62.5, "LC-ωPBE-D3(BJ)": 75.9, "ωB97M-V in C-PCM": 80.5}, "energy_without_thermal_terms_by_ωB97M-V_kJ_per_mol": 13.0, "centre": "Si2", "centre's_charge": 1.14, "centre's_neighbours": [{"atoms": "Si2–Ge5", "group": "GeH₃, which leaves", "length_ang": 2.409, "bond_order": 0.89, "charge": 0.15}, {"atoms": "Si2–O1", "group": "OH", "length_ang": 1.726, "bond_order": 0.64, "charge": -0.94, "hydrogen_bonds_accepted": 0, "angle_from_the_leaving_atom": 97}, {"atoms": "Si2–O3", "group": "OH", "length_ang": 1.709, "bond_order": 0.66, "charge": -0.84, "hydrogen_bonds_accepted": 1, "angle_from_the_leaving_atom": 117}, {"atoms": "Si2–Ge4", "group": "GeH₃", "length_ang": 2.397, "bond_order": 0.91, "charge": 0.17, "angle_from_the_leaving_atom": 123}, {"atoms": "Si2–O6", "group": "OH(O)", "length_ang": 2.11, "bond_order": 0.28, "charge": -0.44, "hydrogen_bonds_accepted": 0, "angle_from_the_leaving_atom": 83}], "other_changing_bonds": [{"atoms": "O6–H20", "length_ang": 1.172, "bond_order": 0.46}, {"atoms": "F8–H20", "length_ang": 1.179, "bond_order": 0.37}]}, {"point": "intermediate 2", "what": "an adduct", "molecules": "Ge₂SiH₉O₄⁻ + HF + H₃O⁺ + 2 H₂O", "free_energy_at_25_C_kJ_per_mol": {"ωB97M-V": 70.2, "PBE0-D3(BJ)": 68.0, "r²SCAN-D4": 56.2, "LC-ωPBE-D3(BJ)": 74.4, "ωB97M-V in C-PCM": 75.3}, "energy_without_thermal_terms_by_ωB97M-V_kJ_per_mol": 5.2, "centre": "Si2", "centre's_charge": 1.18, "centre's_neighbours": [{"atoms": "Si2–Ge5", "group": "GeH₃, which leaves", "length_ang": 2.419, "bond_order": 0.86, "charge": 0.13}, {"atoms": "Si2–O1", "group": "OH", "length_ang": 1.756, "bond_order": 0.57, "charge": -0.96, "hydrogen_bonds_accepted": 0, "angle_from_the_leaving_atom": 93}, {"atoms": "Si2–O3", "group": "OH", "length_ang": 1.712, "bond_order": 0.65, "charge": -0.83, "hydrogen_bonds_accepted": 1, "angle_from_the_leaving_atom": 120}, {"atoms": "Si2–Ge4", "group": "GeH₃", "length_ang": 2.407, "bond_order": 0.89, "charge": 0.13, "angle_from_the_leaving_atom": 121}, {"atoms": "Si2–O6", "group": "O(O)", "length_ang": 1.912, "bond_order": 0.42, "charge": -0.48, "hydrogen_bonds_accepted": 1, "angle_from_the_leaving_atom": 85}]}, {"point": "saddle 4", "what": "Between the two ends of its descents, H23 moves from O9 to O3.", "unstable_mode_per_cm": "423i", "that_mode_mostly_changes": ["O3–H23", "O9–H23"], "free_energy_at_25_C_kJ_per_mol": {"ωB97M-V": 75.3, "PBE0-D3(BJ)": 74.9, "r²SCAN-D4": 62.2, "LC-ωPBE-D3(BJ)": 78.4, "ωB97M-V in C-PCM": 74.4}, "energy_without_thermal_terms_by_ωB97M-V_kJ_per_mol": 20.1, "centre": "Si2", "centre's_charge": 1.15, "centre's_neighbours": [{"atoms": "Si2–Ge5", "group": "GeH₃, which leaves", "length_ang": 2.412, "bond_order": 0.87, "charge": 0.15}, {"atoms": "Si2–O1", "group": "OH", "length_ang": 1.764, "bond_order": 0.57, "charge": -0.9, "hydrogen_bonds_accepted": 1, "angle_from_the_leaving_atom": 89}, {"atoms": "Si2–O3", "group": "OH", "length_ang": 1.737, "bond_order": 0.61, "charge": -0.78, "hydrogen_bonds_accepted": 1, "angle_from_the_leaving_atom": 120}, {"atoms": "Si2–Ge4", "group": "GeH₃", "length_ang": 2.41, "bond_order": 0.89, "charge": 0.15, "angle_from_the_leaving_atom": 125}, {"atoms": "Si2–O6", "group": "O(O)", "length_ang": 1.894, "bond_order": 0.45, "charge": -0.5, "hydrogen_bonds_accepted": 1, "angle_from_the_leaving_atom": 85}], "other_changing_bonds": [{"atoms": "O3–H23", "length_ang": 1.251, "bond_order": 0.37}, {"atoms": "O9–H23", "length_ang": 1.167, "bond_order": 0.46}]}, "intermediate 1", "saddle 2", "the products' complex"], "barrier_at_25_C_kJ_per_mol": {"ωB97M-V": 92.1, "PBE0-D3(BJ)": 74.9, "r²SCAN-D4": 62.5, "LC-ωPBE-D3(BJ)": 111.0, "ωB97M-V in C-PCM": 85.7}}, "net_reaction": {"about": "That bond's reaction with the neutral reagent, between separate molecules in the continuum with no explicit water, each at 1 mol/L but for water, which is pure. The path's own products may differ from these, as by taking up water. Against eight measured equilibria, ωB97M-V's net reactions are 28 kJ/mol (109%) too favourable for the four in which HF replaces a borate's OH, and 6 (47%) off on average for the rest.", "smiles": "OO + O[Si](O)([GeH3])[GeH3] >> O + O[Si](O)([GeH3])[O][GeH3]", "free_energy_at_25_C_kJ_per_mol": {"ωB97M-V": -470.1, "PBE0-D3(BJ)": -449.2, "r²SCAN-D4": -461.9, "LC-ωPBE-D3(BJ)": -463.4, "CCSD(T)": -476.9, "ωB97M-V in C-PCM": -467.3}, "energy_without_thermal_terms_by_ωB97M-V_kJ_per_mol": -485.3}, "other_saddles_or_held_points": {"about": "These are the structures' own B3LYP-D4 energies, with no thermal terms, above the reactants' complex. None is on the paths above.", "list": [{"between": ["the products' complex", "intermediate 2"], "is_a_saddle": true, "energy_kJ_per_mol": 81.5, "changing_bonds_ang": ["Si–Ge 2.49", "Ge–O 2.61", "O–O 1.61", "O–H 1.57", "O–H 1.02"]}]}, "starts_in_the_search": 8116, "series": ["Si–GeH₃, with OH or GeH₃ on the centre, in which what changes is the number of GeH₃ groups on the centre", "Si(GeH₃)–GeH₃, with H or OH on the centre, in which what changes is the number of OH groups on the centre", "Si(GeH₃)–GeH₃, with OH or F on the centre, in which what changes is the number of F groups on the centre", "M(OH)₂ with two M′H₃ groups, one of which leaves, in which what changes is the elements M and M′", "Si(GeH₃)(OH)₂–GeH₃ with each etchant"], "structures_ang": {"the separate cluster": ["O -1.335 -1.035 1.150", "Si -0.541 0.064 0.185", "O -1.574 1.255 -0.349", "Ge 1.015 1.164 1.622", "Ge 0.428 -1.064 -1.697", "H -1.884 -1.717 0.731", "H -2.167 1.060 -1.092", "H 0.290 1.842 2.804", "H 2.030 0.153 2.190", "H 1.793 2.245 0.845", "H 1.190 -0.071 -2.600", "H 1.421 -2.152 -1.238", "H -0.665 -1.744 -2.552"], "the reactants' complex": ["O 0.592 -1.402 0.515", "Si 1.316 -0.029 -0.093", "O 0.208 0.944 -0.863", "Ge 2.283 1.214 1.716", "Ge 2.804 -0.766 -1.807", "O -2.476 -1.614 -0.814", "O -1.473 -2.647 -0.767", "F -0.748 -1.135 2.791", "O -2.478 -0.169 1.491", "O -1.514 -0.060 -2.738", "O -1.413 2.274 0.862", "H 0.193 -1.354 1.419", "H -0.394 1.488 -0.294", "H 3.122 0.311 2.643", "H 3.198 2.334 1.179", "H 1.172 1.875 2.563", "H 3.524 0.433 -2.455", "H 3.871 -1.720 -1.234", "H 2.023 -1.516 -2.908", "H -2.182 -1.051 -1.593", "H -0.709 -2.203 -0.313", "H -1.553 -0.695 2.231", "H -2.172 0.743 1.261", "H -2.487 -0.677 0.636", "H -0.818 0.338 -2.161", "H -1.031 -0.559 -3.414", "H -0.879 2.639 1.587", "H -1.979 3.003 0.560"], "saddle 1": ["O 1.842 -0.268 -1.002", "Si 0.205 0.215 -0.768", "O 0.300 0.238 0.967", "Ge 0.322 2.363 -1.829", "Ge -0.698 -1.774 -1.749", "O -1.839 0.771 -0.415", "O -2.567 -0.242 0.312", "F -2.464 2.711 0.796", "O -0.916 1.712 2.570", "O 2.632 -2.682 0.027", "O 1.875 -1.288 2.220", "H 2.534 0.352 -0.719", "H 0.963 -0.381 1.484", "H 1.431 3.194 -1.146", "H -0.975 3.192 -1.834", "H 0.750 2.143 -3.297", "H -0.775 -2.913 -0.708", "H -2.103 -1.578 -2.351", "H 0.237 -2.256 -2.880", "H -2.127 1.706 0.118", "H -3.275 -0.471 -0.317", "H 1.987 -3.354 -0.245", "H -0.255 0.839 1.639", "H -1.436 1.198 3.208", "H 2.374 -1.869 -0.473", "H -1.583 2.185 1.990", "H 1.384 -1.810 2.874", "H 2.177 -1.934 1.527"], "intermediate 1": ["O 0.133 -0.445 1.033", "Si 0.607 0.445 -0.337", "O -1.008 -0.422 -1.251", "Ge 1.894 -0.618 -2.066", "Ge -0.467 2.571 -0.643", "O 1.894 1.940 1.487", "O 2.124 1.058 0.339", "F -2.080 -0.879 1.914", "O 1.751 -0.241 3.187", "O -3.368 0.294 -0.222", "O -1.034 -3.090 -1.041", "H 0.760 -0.436 1.808", "H -1.021 -1.419 -1.177", "H 1.563 -2.125 -2.167", "H 1.544 0.013 -3.433", "H 3.421 -0.492 -1.878", "H 0.578 3.697 -0.805", "H -1.365 2.948 0.557", "H -1.366 2.598 -1.900", "H 2.464 2.698 1.268", "H -1.913 -0.124 -0.947", "H -1.158 -0.703 1.528", "H 2.524 -0.827 3.178", "H 2.084 0.625 2.873", "H -4.115 -0.216 -0.571", "H -3.155 -0.119 0.639", "H -0.136 -3.387 -1.260", "H -1.154 -3.343 -0.111"], "saddle 2": ["O -0.513 -0.333 -0.864", "Si 0.469 -0.609 0.477", "O 0.693 1.160 0.981", "Ge 2.791 -0.739 -0.142", "Ge 0.058 -3.096 0.661", "O -0.430 -0.868 1.889", "O -0.880 0.454 2.754", "F -2.938 -0.487 -0.765", "O 0.390 1.286 -2.817", "O 0.840 3.030 -0.752", "O -3.453 0.351 1.840", "H -0.199 0.269 -1.592", "H 0.036 1.329 1.723", "H 3.253 0.518 -0.917", "H 3.675 -0.852 1.121", "H 3.084 -1.975 -1.021", "H -1.411 -3.559 0.837", "H 0.541 -3.725 -0.680", "H 0.881 -3.798 1.773", "H -1.834 0.467 2.472", "H -1.936 -0.430 -0.825", "H -3.907 1.207 1.810", "H 1.168 0.928 -3.275", "H -0.244 1.508 -3.518", "H 0.739 2.526 -1.594", "H 0.753 1.934 0.306", "H -3.352 0.084 0.903", "H 1.727 3.421 -0.784"], "the products' complex": ["O 1.519 -1.603 -0.339", "Si 1.307 0.003 -0.084", "O 0.374 0.279 1.242", "Ge 3.474 0.964 0.152", "Ge 0.689 0.134 3.047", "O 0.508 0.639 -1.378", "O -1.125 -0.818 -3.029", "F -0.661 -3.096 0.072", "O -2.365 -1.732 -0.836", "O -2.291 0.526 0.658", "O -1.329 2.544 -0.966", "H 0.741 -2.199 -0.207", "H -2.851 0.617 1.443", "H 4.359 0.661 -1.075", "H 4.196 0.419 1.403", "H 3.376 2.497 0.296", "H -0.716 0.180 3.654", "H 1.557 1.340 3.425", "H 1.403 -1.207 3.262", "H -0.438 -0.325 -2.519", "H -0.644 -1.520 -3.494", "H -1.460 -2.480 -0.329", "H -1.981 -1.417 -1.703", "H -2.431 -0.918 -0.269", "H -1.855 2.710 -1.763", "H -1.364 0.437 0.989", "H -1.881 1.952 -0.406", "H -0.109 1.413 -1.247"], "saddle 3": ["O 2.700 -1.127 -1.325", "Si 1.072 -0.649 -1.008", "O 1.082 -0.996 0.665", "Ge 0.155 -2.304 -2.479", "Ge 1.298 1.667 -1.629", "O -0.929 -0.095 -0.634", "O -1.753 -1.160 -0.115", "F -1.895 1.871 0.219", "O 0.117 0.286 2.657", "O -0.063 2.700 1.862", "O -2.312 -0.546 2.526", "H 3.404 -0.600 -0.917", "H 1.893 -1.451 0.940", "H -1.279 -2.002 -2.967", "H 0.121 -3.697 -1.805", "H 1.039 -2.453 -3.741", "H 0.003 2.427 -1.979", "H 1.996 2.456 -0.492", "H 2.228 1.766 -2.862", "H -1.393 0.888 -0.194", "H -2.428 -1.267 -0.810", "H -0.777 2.506 1.194", "H 0.520 -0.215 1.858", "H -0.857 -0.033 2.701", "H 0.721 2.925 1.335", "H 0.093 1.285 2.387", "H -2.270 -0.826 1.582", "H -2.485 -1.356 3.031"], "intermediate 2": ["O 2.630 -1.023 -1.186", "Si 0.936 -0.631 -0.939", "O 1.093 -1.048 0.714", "Ge 0.106 -2.301 -2.460", "Ge 1.221 1.670 -1.629", "O -0.854 -0.100 -0.529", "O -1.695 -1.182 -0.039", "F -1.913 1.902 0.283", "O 0.183 0.253 2.703", "O 0.093 2.707 1.929", "O -2.264 -0.507 2.573", "H 2.931 -0.951 -2.103", "H 1.966 -1.417 0.920", "H -1.358 -2.117 -2.929", "H 0.200 -3.730 -1.864", "H 0.973 -2.334 -3.746", "H -0.037 2.504 -1.964", "H 1.995 2.459 -0.539", "H 2.120 1.707 -2.891", "H -1.444 1.053 -0.060", "H -2.377 -1.246 -0.731", "H -0.651 2.600 1.295", "H 0.573 -0.267 1.902", "H -0.802 -0.035 2.748", "H 0.865 2.904 1.373", "H 0.192 1.244 2.438", "H -2.218 -0.813 1.636", "H -2.464 -1.299 3.097"], "saddle 4": ["O 1.339 -1.185 -0.973", "Si -0.160 -0.271 -0.812", "O -0.132 -0.439 0.916", "Ge -1.534 -1.868 -1.983", "Ge 0.941 1.609 -1.848", "O -1.643 0.897 -0.656", "O -2.890 0.267 -0.239", "F -1.614 3.021 0.550", "O 1.837 -0.819 2.269", "O -2.067 0.804 2.339", "O 3.559 -0.541 0.380", "H 1.277 -2.135 -0.789", "H -0.815 0.022 1.467", "H -2.260 -2.855 -1.034", "H -0.674 -2.754 -2.923", "H -2.625 -1.227 -2.871", "H 0.110 2.900 -2.019", "H 2.214 1.998 -1.057", "H 1.422 1.207 -3.264", "H -1.603 2.159 0.027", "H -2.847 0.346 0.743", "H -1.970 1.771 2.307", "H 0.885 -0.642 1.616", "H 1.897 -0.109 2.931", "H -2.304 0.575 3.251", "H 2.628 -0.706 1.631", "H 4.208 -1.256 0.292", "H 2.821 -0.766 -0.253"]}, "run_times": ["search by a learned potential (OrbMol-v2) plus a model of solvation (28 atoms): 729 s on 32 vCPUs (AMD EPYC).", "convergence of saddles, with the descents to their ends, by B3LYP-D4 in C-PCM water, in PySCF, 7 runs (28 atoms): 417 to 2,435 s each on 16 vCPUs (AMD EPYC, Intel Xeon).", "relaxation of the lowest candidates by B3LYP-D4 in C-PCM water, in PySCF, 4 runs (28 atoms): 406 to 612 s each on 16 vCPUs (AMD EPYC).", "vibrations by B3LYP-D4 in C-PCM water, in PySCF, 8 runs (28 atoms): 511 to 1,253 s each on 32 vCPUs (AMD EPYC, Intel Xeon).", "def2-TZVPD single points in PySCF, in four functionals in SMD water, and in ωB97M-V also in C-PCM and a vacuum, 10 runs (28 atoms): 528 to 971 s each on 8 vCPUs (AMD EPYC, Intel Xeon).", "search by a learned potential (OrbMol-v2) plus a model of solvation, 3 runs (13 to 15 atoms): 92 to 381 s each on 16 vCPUs (AMD EPYC, Intel Xeon).", "relaxation of the lowest candidates by B3LYP-D4 in C-PCM water, in PySCF, 5 runs (3 to 15 atoms): 17 to 197 s each on 4 vCPUs (AMD EPYC).", "vibrations by B3LYP-D4 in C-PCM water, in PySCF, 2 runs (13 to 14 atoms): 135 to 293 s each on 16 vCPUs (AMD EPYC, Intel Xeon).", "vibrations by B3LYP-D4 in C-PCM water, in PySCF, 3 runs (3 to 15 atoms): 7 to 336 s each on 4 vCPUs (AMD EPYC).", "search by a learned potential (OrbMol-v2) plus a model of solvation, 2 runs (3 to 4 atoms): 10 to 60 s each on 4 vCPUs (AMD EPYC).", "def2-TZVPD single points in PySCF, in four functionals in SMD water, and in ωB97M-V also in C-PCM and a vacuum, 5 runs (3 to 15 atoms): 18 to 231 s each on 4 vCPUs (AMD EPYC, Intel Xeon)."]}